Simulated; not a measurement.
{"material": "amorphous Ge₀.₆Al₀.₄O₁.₈ on GaN", "family": "amorphous insulators on GaN and silicon carbide", "design": {"channel": "GaN", "host": "Ge", "guest": "Al", "share": 0.4, "nitrogen": 0}, "what": "one cell of amorphous Ge₀.₆Al₀.₄O₁.₈", "formula": "Al16Ge24O72", "method": "Quenched from the melt with the learned potential PET-MAD, which also gave the vibrations, and relaxed with its cell in r²SCAN (our DFT code). The gap with vibrations is from one snapshot, so its difference from the gap at rest is noisy. A gap is at Γ. It passes over one filled level for every 20 anions, and up to as many empty ones that are spread over fewer than ten atoms. The optical permittivity is from r²SCAN in VASP.", "check_against_measurements": {"summary": "Barriers for holes were compared with 18 photoemission values from three groups, mostly of simple oxides on GaN. A change of insulator within one group's values was 0.63 eV off, against 1.03 eV for predicting no change, but among the metal oxides alone it was hardly better than predicting no change. Barriers for electrons failed the same check (1.6 eV off, no better than no change), and oxynitrides, the interface's own dipole and the other properties are unchecked.", "properties": {"barrier for holes": {"bar": "missed, with an error in a change of 0.63 eV, where 0.5 was allowed and predicting no change gives 1.03", "least_change_taken_as_resolved": "0.65 eV"}}, "failed": {"barrier for electrons": "an error in a change of 1.63 eV, against a bar of 0.50 and 1.60 for predicting no change"}}, "known_limit": "Against 12 measured cases on GaN and SiC, ten of this method's conduction edges were within about 0.8 eV, as often high as low. MgO's was about 3 eV too low, and that of an oxide of Al and Ti 1.5 eV too high. So a change in the barrier for electrons between insulators was no better than predicting none.", "caveats": ["By our own rule, a cell is partly crystallised if its cations' strongest Bragg peak is over half a perfect crystal's. Glassy ones have 0.15 to 0.4 of it, and some lie between.", "The hybrid's gaps of these glasses can miss those of real films by about 2 eV either way. Silica's is 9.9 eV against a measured 8.9 (Afanas'ev and Stesmans, 2000), and MgO's barriers on GaN are 2.3 eV for holes and 0.1 for electrons, against a measured 1.2 and 2.8 (Supardan and colleagues, 2019)."], "quench_ps": 15.0, "partly_crystallised": false, "density_g_cm3": 3.237, "optical_permittivity_zz": 2.514, "gap_ev": {"r2scan": 3.689, "hse06": 4.869, "dielectric_dependent_pbe0": 7.18, "dielectric_dependent_pbe0_with_vibrations": 6.776}, "cations": {"Al": {"anions_around": 4.125, "median_bond_angstrom": 1.766}, "Ge": {"anions_around": 4.083, "median_bond_angstrom": 1.751}}, "largest_force_left_ev_angstrom": 0.035, "structure_from_learned_potential": {"lattice_angstrom": [[11.958, 0.0, 0.0], [0.0, 11.958, 0.0], [0.0, 0.0, 11.958]], "sites_fractional": [["O", 0.7884, 0.3202, 0.9028], ["O", 0.0655, 0.7241, 0.2415], ["O", 0.8638, 0.2733, 0.4062], ["Ge", 0.9567, 0.3334, 0.9377], ["Al", 0.0352, 0.8598, 0.2133], ["O", 0.2434, 0.3674, 0.714], ["O", 0.3704, 0.9678, 0.0956], ["Ge", 0.1864, 0.4801, 0.2366], ["Al", 0.9623, 0.6946, 0.0224], ["O", 0.0944, 0.2309, 0.5786], ["Al", 0.0307, 0.1058, 0.8372], ["O", 0.2663, 0.5719, 0.1585], ["O", 0.7787, 0.3083, 0.1533], ["Al", 0.711, 0.2672, 0.0261], ["Al", 0.5947, 0.8004, 0.8863], ["Al", 0.7176, 0.1928, 0.2258], ["Ge", 0.2438, 0.6384, 0.6044], ["O", 0.2658, 0.5176, 0.532], ["Ge", 0.6393, 0.1396, 0.6714], ["O", 0.3673, 0.6813, 0.6835], ["O", 0.4679, 0.5114, 0.0482], ["O", 0.3115, 0.1533, 0.6224], ["Ge", 0.389, 0.6304, 0.1038], ["Ge", 0.3461, 0.8007, 0.7625], ["O", 0.3628, 0.7435, 0.0235], ["O", 0.7683, 0.086, 0.3257], ["O", 0.9681, 0.0985, 0.704], ["Al", 0.8346, 0.418, 0.4097], ["O", 0.1088, 0.9747, 0.5926], ["O", 0.3282, 0.9224, 0.6697], ["O", 0.4524, 0.8467, 0.8511], ["O", 0.8662, 0.4851, 0.2819], ["O", 0.545, 0.4486, 0.2551], ["O", 0.5843, 0.3323, 0.0189], ["O", 0.6846, 0.1303, 0.0921], ["Ge", 0.7989, 0.1572, 0.4559], ["Ge", 0.9224, 0.9096, 0.9585], ["O", 0.7669, 0.4207, 0.6775], ["O", 0.0266, 0.9691, 0.884], ["O", 0.2235, 0.7836, 0.8394], ["O", 0.7147, 0.5142, 0.0688], ["Al", 0.2256, 0.9015, 0.5502], ["O", 0.2555, 0.1363, 0.2546], ["O", 0.8997, 0.495, 0.5155], ["O", 0.1962, 0.109, 0.0238], ["O", 0.2567, 0.5369, 0.885], ["Ge", 0.6074, 0.5378, 0.9776], ["Ge", 0.1788, 0.0398, 0.347], ["O", 0.404, 0.2811, 0.1608], ["O", 0.4805, 0.6789, 0.2062], ["Ge", 0.1656, 0.6468, 0.8439], ["O", 0.7386, 0.0535, 0.7265], ["O", 0.4506, 0.5789, 0.4168], ["O", 0.5799, 0.9032, 0.997], ["O", 0.4587, 0.3495, 0.4603], ["Al", 0.4307, 0.874, 0.0102], ["Al", 0.4995, 0.3815, 0.1227], ["O", 0.1661, 0.3504, 0.1652], ["Al", 0.2675, 0.1658, 0.9149], ["O", 0.8951, 0.6949, 0.3765], ["O", 0.6893, 0.4262, 0.4344], ["Ge", 0.0384, 0.0948, 0.556], ["O", 0.864, 0.6221, 0.7388], ["O", 0.5861, 0.678, 0.9589], ["O", 0.708, 0.9137, 0.1893], ["O", 0.2714, 0.9687, 0.4282], ["O", 0.8855, 0.0583, 0.5261], ["O", 0.9655, 0.1911, 0.935], ["O", 0.7347, 0.6584, 0.5593], ["O", 0.2833, 0.4016, 0.3295], ["Ge", 0.8175, 0.5482, 0.6198], ["Ge", 0.2017, 0.2353, 0.6748], ["Ge", 0.9658, 0.6172, 0.2721], ["Ge", 0.6954, 0.3727, 0.7934], ["O", 0.9067, 0.6144, 0.1305], ["O", 0.0747, 0.5204, 0.3134], ["Al", 0.8334, 0.4613, 0.1376], ["Ge", 0.824, 0.7599, 0.7665], ["O", 0.8018, 0.981, 0.9751], ["Al", 0.6864, 0.9822, 0.0638], ["O", 0.6135, 0.2574, 0.7548], ["Al", 0.2497, 0.0316, 0.128], ["O", 0.9323, 0.9307, 0.284], ["O", 0.9864, 0.8379, 0.0726], ["O", 0.0598, 0.3893, 0.8493], ["Al", 0.8602, 0.0028, 0.6714], ["Ge", 0.5781, 0.3544, 0.3801], ["O", 0.6788, 0.1806, 0.5343], ["Ge", 0.5407, 0.5948, 0.3077], ["O", 0.1362, 0.6142, 0.7039], ["O", 0.2126, 0.76, 0.5334], ["O", 0.0639, 0.6385, 0.9423], ["O", 0.6709, 0.6527, 0.3252], ["O", 0.3736, 0.0867, 0.8494], ["O", 0.8883, 0.8633, 0.6903], ["O", 0.0646, 0.1042, 0.4043], ["Ge", 0.2095, 0.4023, 0.855], ["O", 0.6059, 0.2348, 0.3058], ["O", 0.7422, 0.8594, 0.4209], ["O", 0.1506, 0.9592, 0.2204], ["Ge", 0.7597, 0.7116, 0.425], ["Ge", 0.7912, 0.933, 0.3033], ["Al", 0.3671, 0.463, 0.4466], ["O", 0.2838, 0.309, 0.935], ["O", 0.9441, 0.4173, 0.0499], ["O", 0.6157, 0.484, 0.8414], ["Ge", 0.386, 0.0614, 0.7087], ["O", 0.6856, 0.7955, 0.7779], ["O", 0.8794, 0.7695, 0.9109], ["O", 0.1641, 0.1617, 0.8012], ["O", 0.5205, 0.0565, 0.6579], ["Ge", 0.2796, 0.2811, 0.2272]]}, "structure_after_r2scan": {"lattice_angstrom": [[12.1, -0.312, 0.063], [-0.312, 11.805, -0.13], [0.063, -0.13, 11.957]], "sites_fractional": [["O", 0.7899, 0.316, 0.9071], ["O", 0.0652, 0.731, 0.2403], ["O", 0.8328, 0.2636, 0.3716], ["Ge", 0.9579, 0.3361, 0.9394], ["Al", 0.0307, 0.8649, 0.2125], ["O", 0.2514, 0.3763, 0.7195], ["O", 0.3673, 0.9673, 0.0944], ["Ge", 0.1849, 0.4801, 0.2344], ["Al", 0.957, 0.6967, 0.02], ["O", 0.1011, 0.235, 0.585], ["Al", 0.032, 0.1094, 0.8386], ["O", 0.2688, 0.5678, 0.1518], ["O", 0.7762, 0.3184, 0.1543], ["Al", 0.7112, 0.2605, 0.0324], ["Al", 0.5952, 0.8065, 0.884], ["Al", 0.7312, 0.2009, 0.2401], ["Ge", 0.2419, 0.6375, 0.6049], ["O", 0.2659, 0.5181, 0.5274], ["Ge", 0.6388, 0.1354, 0.6744], ["O", 0.3659, 0.6865, 0.6806], ["O", 0.4735, 0.5063, 0.0422], ["O", 0.3152, 0.1604, 0.6252], ["Ge", 0.3946, 0.6251, 0.0992], ["Ge", 0.3466, 0.8069, 0.7614], ["O", 0.3723, 0.7393, 0.0219], ["O", 0.7551, 0.0702, 0.3306], ["O", 0.9682, 0.101, 0.7069], ["Al", 0.8244, 0.4147, 0.4], ["O", 0.1058, 0.977, 0.5941], ["O", 0.322, 0.9281, 0.673], ["O", 0.4557, 0.8511, 0.8493], ["O", 0.867, 0.4871, 0.2797], ["O", 0.5435, 0.4424, 0.2485], ["O", 0.5851, 0.3143, 0.0166], ["O", 0.7007, 0.1261, 0.1048], ["Ge", 0.7925, 0.1483, 0.455], ["Ge", 0.9216, 0.911, 0.9582], ["O", 0.7671, 0.4106, 0.6826], ["O", 0.0281, 0.9722, 0.8853], ["O", 0.2271, 0.79, 0.8432], ["O", 0.7134, 0.5171, 0.0674], ["Al", 0.22, 0.9033, 0.5537], ["O", 0.261, 0.1386, 0.2619], ["O", 0.894, 0.4783, 0.5136], ["O", 0.2038, 0.1169, 0.0333], ["O", 0.256, 0.5491, 0.8934], ["Ge", 0.6118, 0.5462, 0.977], ["Ge", 0.1794, 0.042, 0.3514], ["O", 0.3948, 0.2806, 0.1493], ["O", 0.4868, 0.6737, 0.2027], ["Ge", 0.1649, 0.6509, 0.8474], ["O", 0.7341, 0.0482, 0.7239], ["O", 0.4573, 0.5793, 0.4143], ["O", 0.5804, 0.9096, 0.9975], ["O", 0.45, 0.3468, 0.451], ["Al", 0.4328, 0.8767, 0.0101], ["Al", 0.5011, 0.3744, 0.1133], ["O", 0.1596, 0.3451, 0.1657], ["Al", 0.2696, 0.1742, 0.9204], ["O", 0.9, 0.6916, 0.3835], ["O", 0.6829, 0.4244, 0.4297], ["Ge", 0.0401, 0.097, 0.5591], ["O", 0.8629, 0.6207, 0.7333], ["O", 0.5922, 0.6859, 0.961], ["O", 0.7168, 0.8952, 0.1819], ["O", 0.2664, 0.9697, 0.4308], ["O", 0.8849, 0.0655, 0.528], ["O", 0.9674, 0.1925, 0.939], ["O", 0.7352, 0.6449, 0.5568], ["O", 0.2819, 0.4057, 0.3236], ["Ge", 0.8149, 0.5376, 0.6173], ["Ge", 0.2082, 0.2406, 0.6793], ["Ge", 0.9675, 0.6193, 0.2725], ["Ge", 0.6972, 0.3678, 0.8027], ["O", 0.9029, 0.6198, 0.132], ["O", 0.0751, 0.5246, 0.3086], ["Al", 0.8312, 0.4683, 0.1347], ["Ge", 0.8216, 0.7576, 0.7641], ["O", 0.8017, 0.9777, 0.9699], ["Al", 0.6937, 0.9789, 0.0681], ["O", 0.6118, 0.2495, 0.7638], ["Al", 0.2534, 0.0343, 0.1317], ["O", 0.93, 0.9324, 0.2865], ["O", 0.9816, 0.8424, 0.0724], ["O", 0.0643, 0.3908, 0.8512], ["Al", 0.857, 0.0047, 0.6725], ["Ge", 0.5706, 0.349, 0.3732], ["O", 0.6825, 0.1819, 0.5403], ["Ge", 0.5446, 0.5908, 0.3021], ["O", 0.1384, 0.6087, 0.7081], ["O", 0.2073, 0.7589, 0.539], ["O", 0.0594, 0.6444, 0.9413], ["O", 0.6784, 0.6451, 0.3179], ["O", 0.3732, 0.0979, 0.8513], ["O", 0.8862, 0.8655, 0.6897], ["O", 0.0676, 0.1064, 0.4083], ["Ge", 0.2123, 0.4097, 0.8599], ["O", 0.6037, 0.2279, 0.3017], ["O", 0.7432, 0.8503, 0.4221], ["O", 0.1496, 0.9626, 0.2221], ["Ge", 0.7631, 0.7023, 0.4248], ["Ge", 0.7891, 0.9229, 0.3018], ["Al", 0.3669, 0.4639, 0.4429], ["O", 0.2847, 0.3208, 0.9396], ["O", 0.9436, 0.427, 0.0479], ["O", 0.6217, 0.4825, 0.8443], ["Ge", 0.3847, 0.0696, 0.7107], ["O", 0.6855, 0.7911, 0.7757], ["O", 0.8777, 0.7673, 0.908], ["O", 0.1674, 0.1658, 0.8054], ["O", 0.5158, 0.0548, 0.6562], ["Ge", 0.2749, 0.2828, 0.2215]]}, "run_times": ["r²SCAN and HSE06 on the channel's crystal in our DFT code (4 atoms): 11 s on 16 vCPUs (Intel Xeon).", "melt, quench and vibrations of the glass with PET-MAD, 6 runs (112 atoms): 2,410 to 2,509 s each on 4 vCPUs (AMD EPYC).", "r²SCAN relaxation of the glass in our DFT code, 6 runs (112 atoms): 117 to 485 s each on 16 vCPUs (AMD EPYC, Intel Xeon).", "levels of the glass in our DFT code, once with HSE06 and twice with dielectric-dependent PBE0, 6 runs (112 atoms): 287 to 1,444 s each on 16 vCPUs (AMD EPYC, Intel Xeon).", "melt and quench of the insulator on the channel with PET-MAD, 10 runs (303 atoms): 729 to 2,668 s each on 16 vCPUs (AMD EPYC, Intel Xeon).", "r²SCAN relaxation of the stack in our DFT code, 10 runs (393 atoms): 358 to 1,176 s each on 16 vCPUs (AMD EPYC, Intel Xeon)."]}